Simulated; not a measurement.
{"formula": "LiSrB9O15", "space_group": "R3c", "property": "surface energy and band edges", "of": {"face": "(1 1 -2 0)", "termination": "half a plane of O, with B at 0.81 Å, half a plane of Li2Sr2 at 1.45 Å, 2 O at 1.58 Å, 2 B at 2.22 Å, 2 O at 2.37 Å, 2 O at 2.71 Å, half a plane of O at 2.89 Å and B2O5 at 3.24 Å beneath it as cut"}, "method": {"name": "r²SCAN on a slab", "program": "dft"}, "notes": ["The cut isn't flat, but goes round some atoms.", "The cut breaks 5.6 Sr–O (2.71 to 2.86 Å), 3.7 B–O (1.36 to 1.46 Å) and 3.7 Li–O (1.98 to 2.47 Å) bonds per nm², besides 3.7 Sr–O (3.39 Å) contacts, for the two new faces together.", "The slab is bare and stoichiometric. A learned potential (PET-OMat) chose its cut and starting positions, from which r²SCAN relaxed it, with its middle held.", "The remaining notes are on the crystal's structure and ground state.", "The gap in r²SCAN is typically 20 to 30% too narrow, by our tests."], "caution": "Some of these results are doubtful; see the notes after them.", "structure": {"cell": {"a": 10.623, "c": 17.6}, "sites": [["Li", "6a", 0, 0, 0.0001], ["Sr", "6a", 0, 0, 0.231], ["B", "18b", 0.062, 0.2685, 0.3957], ["B", "18b", 0.1072, 0.3357, 0.7892], ["B", "18b", 0.1251, 0.3954, 0.1828], ["O", "18b", 0.0005, 0.1722, 0.4565], ["O", "18b", 0.0113, 0.2587, 0.1767], ["O", "18b", 0.0845, 0.4054, 0.4033], ["O", "18b", 0.0993, 0.2255, 0.3314], ["O", "18b", 0.2114, 0.4435, 0.2448]], "relaxed_in": "r²SCAN", "starting_structure": "a measured one from the Crystallography Open Database", "slab": {"atoms": 156, "thickness_A": 15.9, "surface_cell": {"a": 8.49, "b": 13.24, "gamma": 73.9}}}, "values": {"surface_energy_J_per_m2": null, "ionisation_energy_eV": null, "electron_affinity_eV": null}, "ground_state": {"method": "r²SCAN", "program": "dft", "energy_above_hull_meV_per_atom": 1, "magnetic_order": "none"}, "notes_on_the_results": {"notes": ["More than 3.5 Å below the face, neighbouring atoms move 0.7 Å against each other as the slab relaxes, so it may no longer be a piece of this crystal. So its figures are unreliable, and none is given as a value."], "on_the_method": {"known_error": "None applies, since it gives no value."}}, "run_times": {"this_property": ["The learned potential PET-OMat, first guess at the structure, which DFT may not use (52 atoms): 16 s on 4 vCPUs (Intel Xeon).", "The learned potential PET-OMat, screening and relaxations of candidate slabs, 7 runs: from 11 s (at most 128 atoms) to 11 min (at most 200 atoms, 4 faces) on 16 vCPUs, summing to 43 min.", "r²SCAN single point, 19 runs: from 15 s (52 atoms, 28 k-points) to 20 min (260 atoms, 28 k-points, cell with vacuum) on 16 vCPUs, summing to 82 min.", "r²SCAN single point, 2 runs (52 atoms): 21 s (3×3×3 k-mesh) and 54 s (24 k-points) on 4 vCPUs (AMD EPYC).", "r²SCAN relaxation in a fixed cell, 4 runs (cell with vacuum): from 57 s (104 atoms, 4 k-points, 7 steps) to 2.5 min (156 atoms, 4 k-points, 10 steps) on 16 vCPUs, summing to 7.3 min.", "r²SCAN single point with band energies (156 atoms, 12 k-points, bands at 17 k-points, cell with vacuum): 4.0 min on 16 vCPUs (AMD EPYC).", "r²SCAN single point with band energies (52 atoms, 3×3×3 k-mesh, bands at 1 k-point): 20 s on 4 vCPUs (AMD EPYC).", "HSE06 single point (52 atoms, 3×3×3 k-mesh): 43 s on 16 vCPUs (AMD EPYC).", "Together these used 37 vCPU-hours.", "These runs were for 5 cuts of its faces together."]}}